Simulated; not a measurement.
{"formula": "TiPd5Cu2", "space_group": "Pbam", "property": "plasma frequency and Fermi velocity", "method": {"name": "r²SCAN", "program": "The DFT code and BoltzTraP2 26.3.1", "known_error": "In our tests on 28 metals, its plasma frequencies missed the measured ones by 13% in the median and were mostly too high, most of all in the magnets Fe and FeSn, at 1.7 and 2.6 times the measured."}, "notes": ["BoltzTraP2 interpolated the bands from 414 irreducible k-points. The sums over the Fermi surface are at 300 K, without spin–orbit coupling. The plasma frequency is Drude's, unscreened. All electrons are taken to have one mean free path λ, which isn't calculated. Correlations that make electrons heavier are left out."], "values": {"plasma_frequency_eV": 3.72, "rms_fermi_velocity_1e5_m_per_s": 4.7, "resistivity_times_mean_free_path_1e-16_ohm_m2": 19.0, "lowest_plasma_frequency_eV": 2.81, "highest_plasma_frequency_eV": 4.71, "resistivity_times_mean_free_path_along_best_axis_1e-16_ohm_m2": 13.3, "resistivity_times_mean_free_path_along_worst_axis_1e-16_ohm_m2": 31.5}, "structure": {"cell": {"a": 5.395, "b": 10.651, "c": 3.932}, "sites": [["Ti", "2a", 0, 0, 0], ["Pd", "2c", 0, 0.5, 0], ["Pd", "4g", 0.0419, 0.2385, 0], ["Pd", "4h", 0.2208, 0.8846, 0.5], ["Cu", "4h", 0.2153, 0.6308, 0.5]], "relaxed_in": "r²SCAN", "starting_structure": "a calculated one from the Alexandria database"}, "ground_state": {"method": "r²SCAN", "program": "dft", "energy_above_hull_meV_per_atom": 39, "magnetic_order": "none"}, "notes_on_the_results": {"notes": ["The plasma frequency is 4.71 eV along a, 3.39 along c and 2.81 along b, with a root mean square of 3.72. On their own k-mesh, these sums have 0.34 states per eV and atom at the Fermi level.", "The resistivity times λ is 13.3 × 10⁻¹⁶ Ω m² along a, 19.6 along c and 31.5 along b, with a harmonic mean of 19.0."]}, "run_times": {"this_property": ["r²SCAN single point with band energies, 5 runs (16 atoms, 192 k-points): from 33 s (bands at 70 k-points) to 63 s (bands at 320 k-points) on 16 vCPUs (Intel Xeon), summing to 4.1 min.", "BoltzTraP2, band interpolation and Boltzmann transport, 3 runs (16 atoms, 8 bands): from 4 s (70 irreducible k-points) to 5 s (175 irreducible k-points) on 4 vCPUs (AMD EPYC), summing to 13 s.", "Together these used 67 vCPU-minutes."]}}